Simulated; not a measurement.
{"series": "Core levels after a step on several surfaces: first AlMe₂(OiPr) monomer binds at X–H and loses Me as CH₄; and in this step NH₃ replaces the grafted group's Me with NH₂, releasing CH₄", "what_changes": "the surface", "about": "These values are gathered from the members' own records, and the series may have further members that aren't given here. A pair of members is compared in the methods that have both. The methods disagree on it if two put it in opposite orders, each by more than any stated margin, and it's otherwise too close to tell if one is within that margin. Signs are counted likewise. A percentage is null where the mean size is within the margin. Agreement between methods doesn't show that they're right.", "quantities": [{"quantity": "Al 2p3/2 binding energy from the clean face's vacuum level, in eV", "methods_and_checks": ["Plane-wave PAW DFT in VASP 6.6.1, as the difference of total energies with and without a core hole, corrected on a surface for the hole's periodic images. Each functional takes the same structure, which r²SCAN+rVV10 in our DFT code relaxed, mostly from a learned potential's proposal. Each element's binding energies are tied to one measured line, so the functionals' agreement on their size shows little, and it's their changes between members that test them. The runs have a frozen core, and on our test molecules r²SCAN's 2p shifts of Al, Si, P and S were on average 6 to 7% larger than all-electron PySCF's, by up to 0.6 eV, and some metals' were off by as large a share or more. A small shift whose initial- and final-state parts nearly cancel can be off by a larger one. A member with unlike atoms of an element gives the sort that its note names. Unless the quantity names an element, that atom can be of another element from one member to the next, as the one that binds comes first. Outside metals each face has its own zero, its vacuum level, so a change of binding energy between faces includes that of their potentials, and spectra wouldn't show it as it stands. Members can differ in their site and coverage, and their own records have the known errors."], "members": [{"member": "AlN(10-10), with one NH₂ on each top Al and one H on each top N", "note": "2p3/2 of Al in C3H9AlNO, bonded to O and N, and to 2 N of the surface; its sort is unchecked against measurements", "r²SCAN": 77.71, "HSE06": 77.66, "PBEsol": 77.5}, {"member": "α-cristobalite SiO₂(101) with 4.9 single silanols per nm²", "note": "2p3/2 of Al in C3H9AlNO, bonded to O and N, and to 2 O of the surface; its sort is unchecked against measurements", "r²SCAN": 79.95, "HSE06": 79.93, "PBEsol": 79.78}, {"member": "β-Si₃N₄(0001) with 6.0 NH₂ and 6.0 NH per nm²", "note": "2p3/2 of Al in C3H9AlNO, bonded to O and N, and to 3 N of the surface; its sort is unchecked against measurements", "r²SCAN": 77.48, "HSE06": 77.41, "PBEsol": 77.29}], "agreement": {"margin": 0.1, "all methods": {"on_each_member's_sign": {"agree": 3, "disagree": 0}, "on_each_pair's_order": {"agree": 3, "disagree": 0}}, "HSE06 against r²SCAN": {"on_each_member's_sign": {"agree": 3, "disagree": 0}, "on_each_pair's_order": {"agree": 3, "disagree": 0}, "mean_difference": -0.0467, "mean_absolute_difference_as_percent_of_the_mean_size": 0.1, "mean_absolute_difference_in_changes_between_members_as_percent_of_their_mean_size": 2.0}, "PBEsol against r²SCAN": {"on_each_member's_sign": {"agree": 3, "disagree": 0}, "on_each_pair's_order": {"agree": 3, "disagree": 0}, "mean_difference": -0.19, "mean_absolute_difference_as_percent_of_the_mean_size": 0.2, "mean_absolute_difference_in_changes_between_members_as_percent_of_their_mean_size": 1.6}}}, {"quantity": "O 1s binding energy from the clean face's vacuum level, in eV", "methods_and_checks": ["Plane-wave PAW DFT in VASP 6.6.1, as the difference of total energies with and without a core hole, corrected on a surface for the hole's periodic images. Each functional takes the same structure, which r²SCAN+rVV10 in our DFT code relaxed, mostly from a learned potential's proposal. Each element's binding energies are tied to one measured line, so the functionals' agreement on their size shows little, and it's their changes between members that test them. The runs have a frozen core, and on our test molecules r²SCAN's 2p shifts of Al, Si, P and S were on average 6 to 7% larger than all-electron PySCF's, by up to 0.6 eV, and some metals' were off by as large a share or more. A small shift whose initial- and final-state parts nearly cancel can be off by a larger one. A member with unlike atoms of an element gives the sort that its note names. Unless the quantity names an element, that atom can be of another element from one member to the next, as the one that binds comes first. Outside metals each face has its own zero, its vacuum level, so a change of binding energy between faces includes that of their potentials, and spectra wouldn't show it as it stands. Members can differ in their site and coverage, and their own records have the known errors."], "members": [{"member": "AlN(10-10), with one NH₂ on each top Al and one H on each top N", "note": "1s of O in C3H9AlNO, bonded to C and Al; its sort is unchecked against measurements", "r²SCAN": 535.37, "HSE06": 535.33, "PBEsol": 535.43}, {"member": "α-cristobalite SiO₂(101) with 4.9 single silanols per nm²", "note": "1s of O in C3H9AlNO, bonded to C and Al; its sort is unchecked against measurements", "r²SCAN": 536.91, "HSE06": 536.88, "PBEsol": 537.03}, {"member": "β-Si₃N₄(0001) with 6.0 NH₂ and 6.0 NH per nm²", "note": "1s of O in C3H9AlNO, bonded to C and Al; its sort is unchecked against measurements", "r²SCAN": 534.85, "HSE06": 534.79, "PBEsol": 534.98}], "agreement": {"margin": 0.1, "all methods": {"on_each_member's_sign": {"agree": 3, "disagree": 0}, "on_each_pair's_order": {"agree": 3, "disagree": 0}}, "HSE06 against r²SCAN": {"on_each_member's_sign": {"agree": 3, "disagree": 0}, "on_each_pair's_order": {"agree": 3, "disagree": 0}, "mean_difference": -0.0433, "mean_absolute_difference_as_percent_of_the_mean_size": 0.0, "mean_absolute_difference_in_changes_between_members_as_percent_of_their_mean_size": 1.5}, "PBEsol against r²SCAN": {"on_each_member's_sign": {"agree": 3, "disagree": 0}, "on_each_pair's_order": {"agree": 3, "disagree": 0}, "mean_difference": 0.103, "mean_absolute_difference_as_percent_of_the_mean_size": 0.0, "mean_absolute_difference_in_changes_between_members_as_percent_of_their_mean_size": 3.4}}}, {"quantity": "N 1s binding energy from the clean face's vacuum level, in eV", "methods_and_checks": ["Plane-wave PAW DFT in VASP 6.6.1, as the difference of total energies with and without a core hole, corrected on a surface for the hole's periodic images. Each functional takes the same structure, which r²SCAN+rVV10 in our DFT code relaxed, mostly from a learned potential's proposal. Each element's binding energies are tied to one measured line, so the functionals' agreement on their size shows little, and it's their changes between members that test them. The runs have a frozen core, and on our test molecules r²SCAN's 2p shifts of Al, Si, P and S were on average 6 to 7% larger than all-electron PySCF's, by up to 0.6 eV, and some metals' were off by as large a share or more. A small shift whose initial- and final-state parts nearly cancel can be off by a larger one. A member with unlike atoms of an element gives the sort that its note names. Unless the quantity names an element, that atom can be of another element from one member to the next, as the one that binds comes first. Outside metals each face has its own zero, its vacuum level, so a change of binding energy between faces includes that of their potentials, and spectra wouldn't show it as it stands. Members can differ in their site and coverage, and their own records have the known errors."], "members": [{"member": "AlN(10-10), with one NH₂ on each top Al and one H on each top N", "note": "1s of N in C3H9AlNO, bonded to 2 H and Al; its sort is unchecked against measurements", "r²SCAN": 401.83, "HSE06": 401.85, "PBEsol": 401.84}, {"member": "α-cristobalite SiO₂(101) with 4.9 single silanols per nm²", "note": "1s of N in C3H9AlNO, bonded to 2 H and Al; its sort is unchecked against measurements", "r²SCAN": 404.01, "HSE06": 404.03, "PBEsol": 404.07}, {"member": "β-Si₃N₄(0001) with 6.0 NH₂ and 6.0 NH per nm²", "note": "1s of N in C3H9AlNO, bonded to 2 H and Al; its sort is unchecked against measurements", "r²SCAN": 401.48, "HSE06": 401.48, "PBEsol": 401.54}], "agreement": {"margin": 0.1, "all methods": {"on_each_member's_sign": {"agree": 3, "disagree": 0}, "on_each_pair's_order": {"agree": 3, "disagree": 0}}, "HSE06 against r²SCAN": {"on_each_member's_sign": {"agree": 3, "disagree": 0}, "on_each_pair's_order": {"agree": 3, "disagree": 0}, "mean_difference": 0.0133, "mean_absolute_difference_as_percent_of_the_mean_size": 0.0, "mean_absolute_difference_in_changes_between_members_as_percent_of_their_mean_size": 0.8}, "PBEsol against r²SCAN": {"on_each_member's_sign": {"agree": 3, "disagree": 0}, "on_each_pair's_order": {"agree": 3, "disagree": 0}, "mean_difference": 0.0433, "mean_absolute_difference_as_percent_of_the_mean_size": 0.0, "mean_absolute_difference_in_changes_between_members_as_percent_of_their_mean_size": 2.0}}}, {"quantity": "C 1s binding energy from the clean face's vacuum level, in eV", "methods_and_checks": ["Plane-wave PAW DFT in VASP 6.6.1, as the difference of total energies with and without a core hole, corrected on a surface for the hole's periodic images. Each functional takes the same structure, which r²SCAN+rVV10 in our DFT code relaxed, mostly from a learned potential's proposal. Each element's binding energies are tied to one measured line, so the functionals' agreement on their size shows little, and it's their changes between members that test them. The runs have a frozen core, and on our test molecules r²SCAN's 2p shifts of Al, Si, P and S were on average 6 to 7% larger than all-electron PySCF's, by up to 0.6 eV, and some metals' were off by as large a share or more. A small shift whose initial- and final-state parts nearly cancel can be off by a larger one. A member with unlike atoms of an element gives the sort that its note names. Unless the quantity names an element, that atom can be of another element from one member to the next, as the one that binds comes first. Outside metals each face has its own zero, its vacuum level, so a change of binding energy between faces includes that of their potentials, and spectra wouldn't show it as it stands. Members can differ in their site and coverage, and their own records have the known errors."], "members": [{"member": "AlN(10-10), with one NH₂ on each top Al and one H on each top N", "note": "1s of C in C3H9AlNO, bonded to H, O and 2 C; its sort is unchecked against measurements", "r²SCAN": 290.95, "HSE06": 291.0, "PBEsol": 290.91}, {"member": "α-cristobalite SiO₂(101) with 4.9 single silanols per nm²", "note": "1s of C in C3H9AlNO, bonded to H, O and 2 C; its sort is unchecked against measurements", "r²SCAN": 291.96, "HSE06": 292.01, "PBEsol": 291.98}, {"member": "β-Si₃N₄(0001) with 6.0 NH₂ and 6.0 NH per nm²", "note": "1s of C in C3H9AlNO, bonded to H, O and 2 C; its sort is unchecked against measurements", "r²SCAN": 290.39, "HSE06": 290.41, "PBEsol": 290.42}], "agreement": {"margin": 0.1, "all methods": {"on_each_member's_sign": {"agree": 3, "disagree": 0}, "on_each_pair's_order": {"agree": 3, "disagree": 0}}, "HSE06 against r²SCAN": {"on_each_member's_sign": {"agree": 3, "disagree": 0}, "on_each_pair's_order": {"agree": 3, "disagree": 0}, "mean_difference": 0.04, "mean_absolute_difference_as_percent_of_the_mean_size": 0.0, "mean_absolute_difference_in_changes_between_members_as_percent_of_their_mean_size": 1.9}, "PBEsol against r²SCAN": {"on_each_member's_sign": {"agree": 3, "disagree": 0}, "on_each_pair's_order": {"agree": 3, "disagree": 0}, "mean_difference": 0.00333, "mean_absolute_difference_as_percent_of_the_mean_size": 0.0, "mean_absolute_difference_in_changes_between_members_as_percent_of_their_mean_size": 4.5}}}, {"quantity": "shift from the substrate's own line, of a surface atom that the species has changed, in eV", "methods_and_checks": ["Plane-wave PAW DFT in VASP 6.6.1, as the difference of total energies with and without a core hole, corrected on a surface for the hole's periodic images. Each functional takes the same structure, which r²SCAN+rVV10 in our DFT code relaxed, mostly from a learned potential's proposal. Each element's binding energies are tied to one measured line, so the functionals' agreement on their size shows little, and it's their changes between members that test them. The runs have a frozen core, and on our test molecules r²SCAN's 2p shifts of Al, Si, P and S were on average 6 to 7% larger than all-electron PySCF's, by up to 0.6 eV, and some metals' were off by as large a share or more. A small shift whose initial- and final-state parts nearly cancel can be off by a larger one. A member with unlike atoms of an element gives the sort that its note names. Unless the quantity names an element, that atom can be of another element from one member to the next, as the one that binds comes first. Outside metals each face has its own zero, its vacuum level, so a change of binding energy between faces includes that of their potentials, and spectra wouldn't show it as it stands. Members can differ in their site and coverage, and their own records have the known errors."], "members": [{"member": "AlN(10-10), with one NH₂ on each top Al and one H on each top N", "note": "1s of surface N bonded to 3 Al, and to Al of the species; its sort is unchecked against measurements", "r²SCAN": 0.12, "HSE06": 0.12, "PBEsol": 0.13}, {"member": "α-cristobalite SiO₂(101) with 4.9 single silanols per nm²", "note": "1s of surface O bonded to Si, and to Al of the species; its sort is unchecked against measurements", "r²SCAN": -1.08, "HSE06": -1.1, "PBEsol": -1.02}, {"member": "β-Si₃N₄(0001) with 6.0 NH₂ and 6.0 NH per nm²", "note": "1s of surface N bonded to 2 Si, and to Al of the species; its sort is unchecked against measurements", "r²SCAN": -0.47, "HSE06": -0.46, "PBEsol": -0.43}], "agreement": {"margin": 0.1, "all methods": {"on_each_member's_sign": {"agree": 3, "disagree": 0}, "on_each_pair's_order": {"agree": 3, "disagree": 0}}, "HSE06 against r²SCAN": {"on_each_member's_sign": {"agree": 3, "disagree": 0}, "on_each_pair's_order": {"agree": 3, "disagree": 0}, "mean_difference": -0.00333, "mean_absolute_difference_as_percent_of_the_mean_size": 1.8, "mean_absolute_difference_in_changes_between_members_as_percent_of_their_mean_size": 2.5}, "PBEsol against r²SCAN": {"on_each_member's_sign": {"agree": 3, "disagree": 0}, "on_each_pair's_order": {"agree": 3, "disagree": 0}, "mean_difference": 0.0367, "mean_absolute_difference_as_percent_of_the_mean_size": 6.6, "mean_absolute_difference_in_changes_between_members_as_percent_of_their_mean_size": 4.2}}}]}